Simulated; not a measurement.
{"formula": "HgVBr2", "space_group": "P2/c", "property": "relaxed structure and formation energy", "method": {"name": "r²SCAN+U+rVV10 (U = 1 eV on V)", "program": "our DFT code", "known_error": "On oxides and halides with a U in our tests, it missed measured formation enthalpies by 0.03 eV per atom and volumes by 2% on average. Its competing phases and elements may have used any of our builds. Put on one zero, their energies agreed within 0.13 meV per atom in nine of ten, but about one magnetic run in fifty ended in another state."}, "notes": ["A learned potential took the relaxation's first steps, and DFT finished it. No distortion of lower symmetry was looked for, except any that an order of spins or orbitals brings, so the crystal may be unstable against one.", "The values with spin–orbit coupling rest on a further run, with no atom moved and the spins started along c. All the others leave it out. In our tests on six compounds, our DFT code and VASP differed by 0.01 eV per atom on average in the coupling's effect on the formation energy.", "The hull is built from a list of measured and predicted phases of these elements, in the same method. Most of those were relaxed by a learned potential and then loosely by DFT, which in a few left the potential's cell as it was.", "The energies of the metals with a U, and of O₂, F₂ and Cl₂, each have a shift that is fitted to measured formation enthalpies.", "The formation energy is relative to solid Hg, V's fitted energy and solid Br₂.", "Our list of phases has no other structure of this formula, so none was compared.", "Its gap is called direct or indirect in the zone of the magnetic cell, which is twice as large as the crystal's primitive cell and folds its bands.", "In our tests on five chlorides and bromides, the gap in r²SCAN with a U was up to 1.5 eV too narrow.", "With spin–orbit coupling a gap in r²SCAN+U+rVV10 is usually too narrow, so it needn't be nearer the real one than the gap without.", "r²SCAN+U+rVV10 can choose the wrong magnetic order, or give one to a crystal that really has none."], "structure": {"cell": {"a": 9.355, "b": 3.698, "c": 6.467, "beta": 90.13}, "sites": [["Hg", "2e", 0, 0.243, 0.25], ["V", "2f", 0.5, 0.24, 0.25], ["Br", "4g", 0.3366, 0.258, 0.5812]], "relaxed_in": "r²SCAN+U+rVV10 (U = 1 eV on V)", "before_relaxation": {"source": "a calculated one from the Alexandria database", "space_group": "R-3m", "cell": {"a": 3.813, "c": 33.077}, "sites": [["Hg", "3a", 0, 0, 0], ["V", "3b", 0, 0, 0.5], ["Br", "6c", 0, 0, 0.1227]]}}, "values": {"formation_energy_eV_per_atom": -0.839, "energy_above_hull_meV_per_atom": 68, "band_gap_eV": 2.47, "gap_is_direct": false, "least_direct_gap_eV": 2.67, "density_g_per_cm3": 6.11, "volume_Å3_per_atom": 27.97, "magnetic_order": "antiferromagnetic", "kind_of_order_is_decided_in_this_method": true, "net_moment_μB_per_formula_unit": 0.0, "formation_energy_with_spin_orbit_eV_per_atom": -0.815, "band_gap_with_spin_orbit_eV": 2.36, "dimensions_of_bonding": 2, "is_polar": false, "nearest_neighbours_Å": {"V–Br": 2.63, "Hg–Hg": 3.7}, "neighbours": {"Hg": "6 Hg (4 at 3.70 and 2 at 3.75 Å)", "V": "6 Br (2 at 2.63 and 4 at 2.64 Å) [VBr₆ octahedron]", "Br": "3 V (1 at 2.63 and 2 at 2.64 Å)"}, "shortest_distances_of_other_pairs_Å": {"V–V": 3.69}, "lowest_mixture_of_other_formulas": [{"formula": "VBr2", "space_group": "P-3m1", "share_of_atoms": 0.75, "formation_energy_eV_per_atom": -1.209, "structure_is_from": "the Materials Project"}, {"formula": "Hg", "share_of_atoms": 0.25}], "energy_above_that_mixture_meV_per_atom": 68}, "notes_on_the_results": {"notes": ["The crystal's relaxation began in space group R-3m with 4 atoms in the primitive cell, and didn't keep that symmetry.", "Through its 6 Br, V shares edges with 6 V. That count leaves out Hg.", "The strongest bonds, judged by their lengths, form layers and single Hg atoms, and the shortest contact between those is Hg–Hg at 3.70 Å. That joins two of one kind of part, and not parts of different kinds.", "Occupations of the d shells' natural orbitals, out of 1 for each spin, with U = 1 eV on V: V, majority 0.99 × 3, 0.18 × 2 and minority 0.14 × 2, 0.04, 0.03 × 2."]}, "run_times": {"relaxation_and_ground_state": ["The learned potential PET-OMat, first guess at the structure, which DFT may not use (4 atoms): 8 s on 4 vCPUs (Intel Xeon).", "Our DFT code, r²SCAN+U+rVV10 single point, 15 runs: from 3 s (4 atoms, 64 k-points, light settings) to 13 s (4 atoms, 200 k-points, spin-polarised, light settings) on 4 vCPUs, summing to 1.7 min.", "Our DFT code, r²SCAN+U+rVV10 single point, 8 runs (spin-polarised, light settings): from 7 s (8 atoms, 100 k-points) to 16 s (16 atoms, 64 k-points) on 16 vCPUs, summing to 82 s.", "Our DFT code, r²SCAN+U+rVV10 relaxation, 2 runs (4 atoms, 100 k-points, spin-polarised): 7 s (2 steps) and 11 s (7 steps) on 4 vCPUs (AMD EPYC).", "Our DFT code, r²SCAN+U+rVV10 relaxation, 12 runs (spin-polarised): from 7 s (4 atoms, 432 k-points, 2 steps) to 49 s (16 atoms, 128 k-points, 2 steps) on 16 vCPUs (Intel Xeon), summing to 4.4 min.", "Our DFT code, r²SCAN+U+rVV10 single point with band energies, 4 runs (16 atoms, spin-polarised): from 15 s (15 k-points, bands at 12 k-points) to 61 s (128 k-points, bands at 79 k-points) on 16 vCPUs (Intel Xeon), summing to 2.8 min.", "Our DFT code, r²SCAN+U+rVV10+SOC single point with band energies, 2 runs (16 atoms, 15 k-points): 43 s (bands at 12 k-points) and 58 s (with a search for the band edges over many further k-points) on 16 vCPUs (Intel Xeon).", "Together these used 2.9 vCPU-hours."]}}